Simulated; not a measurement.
{"formula": "CsAs4O6I", "space_group": "P6/mmm", "property": "lattice thermal conductivity", "of": {"temperature_K": 300}, "method": {"name": "the phonons' Boltzmann equation with three-phonon, four-phonon and isotope scattering, and wave-like tunnelling between branches, on forces from r²SCAN+rVV10", "program": "The DFT code, phono3py 4.13 and FourPhonon 1.3, with our own scripts for the force constants", "known_error": "In our test of r²SCAN+rVV10 near 300 K on 14 crystals of layers or chains, and none of molecules, it was typically a factor of 1.4 from the measured value, and mostly too high."}, "notes": ["The crystal is taken as perfectly ordered, and any mixing of its elements on one kind of site, as in a solid solution, would usually lower the conductivity, and greatly if their masses differ widely.", "The conductivity is a mean over directions, for the perfect lattice as it is at 0 K, whether or not that survives to this temperature.", "The force constants were fitted to the forces in 62 randomly displaced supercells, with Born charges found by perturbation theory with r²SCAN.", "Across weak bonds the value is the least sure: in three layered crystals, other random supercells moved it by 11 to 24%, and the ratio of the best direction to the worst by up to 37%.", "The strongest bonds set the cubic forces' share, which says little of a loosely held atom.", "The carriers' medians are weighted by the heat that each mode carries, and that of the free path needn't be the product of the other two. These medians follow whichever modes still carry the heat, so more scattering can raise them.", "The carriers' speed along a direction is only its part that way, and the figures that name no direction are of the mean.", "Branches are counted from the lowest at each wavevector.", "The phonons' mesh has 847 wavevectors, and a listed mode's share of the heat is that of all its equivalent wavevectors together. The modes nearest Γ also stand for the longer waves that the mesh misses, so their shares, and those of the lowest frequencies, depend on the mesh.", "Tunnelling between branches is in the conductivity, and is left out of the shares of the heat and of the medians.", "Wavevectors q are in the reciprocal axes of the conventional cell.", "The values leave out spin–orbit coupling.", "The remaining notes are on the crystal's structure and ground state.", "The gap in r²SCAN+rVV10 is typically 20 to 30% too narrow, by our tests."], "caution": "Some of these results are doubtful; see the notes after them.", "structure": {"cell": {"a": 5.3, "c": 9.621}, "sites": [["Cs", "1a", 0, 0, 0], ["As", "4h", "1/3", "2/3", 0.2981], ["O", "6i", 0.5, 0, 0.1973], ["I", "1b", 0, 0, 0.5]], "relaxed_in": "r²SCAN+rVV10", "starting_structure": "a calculated one, made by putting other elements into a structure from the Materials Project or the Crystallography Open Database and relaxing it with the learned potential PET-OMat"}, "values": {"conductivity_W_per_m_K": 5.6, "conductivity_by_axis_W_per_m_K": {"a": 7.7, "b": 7.7, "c": 1.3}, "isotopically_pure_conductivity_W_per_m_K": 5.6, "conductivity_in_100_nm_grains_W_per_m_K": 4.5, "conductivity_by_axis_within_one_100_nm_grain_W_per_m_K": {"a": 6.4, "b": 6.4, "c": 0.81}, "frequency_below_which_heat_is_carried_in_100_nm_grains_cm-1": {"50%": 113, "90%": 219}, "percent_of_heat_by_the_lowest_three_branches_in_100_nm_grains": 19, "lattice_thermal_diffusivity_mm2_per_s": 3.3, "isochoric_heat_capacity_MJ_per_m3_K": 1.7, "heat_carriers": {"median_free_path_nm": 14, "median_speed_km_per_s": 2.7, "median_lifetime_ps": 4.5, "percent_of_heat_capacity_that_carries_half_the_heat": 7.0}, "heat_carriers_along_the_best_direction": {"median_speed_km_per_s": 2.4, "median_lifetime_ps": 4.3, "percent_of_heat_capacity_that_carries_half_the_heat": 4.0}, "heat_carriers_along_the_worst_direction": {"median_speed_km_per_s": 1.4, "median_lifetime_ps": 15, "percent_of_heat_capacity_that_carries_half_the_heat": 0.33}, "frequency_below_which_heat_is_carried_cm-1": {"50%": 102, "90%": 214}, "percent_of_heat_by_frequency_cm-1": {"0 to 25": 9, "25 to 50": 19, "50 to 75": 6, "75 to 100": 12, "100 to 125": 13, "125 to 150": 9, "150 to 175": 13, "175 to 200": 7, "200 to 225": 5, "225 to 250": 2, "over 250": 5}, "percent_of_heat_by_branch": {"1": 6, "2": 10, "3": 12, "4": 2, "5": 2, "6": 1, "7 to 36": 67}, "modes_that_carry_the_most_heat": [{"branch": 3, "at": "q = (1/11, 0, 0)", "equivalent_wavevectors": 6, "frequency_cm-1": 36, "speed_km_per_s": 4.6, "lifetime_ps": 37, "percent_of_heat": 3.5}, {"branch": 3, "at": "q = (1/11, 0, 1/7)", "equivalent_wavevectors": 12, "frequency_cm-1": 38, "speed_km_per_s": 4.4, "lifetime_ps": 23, "percent_of_heat": 3.1}, {"branch": 2, "at": "q = (1/11, 0, 0)", "equivalent_wavevectors": 6, "frequency_cm-1": 20, "speed_km_per_s": 2.7, "lifetime_ps": 81, "percent_of_heat": 2.8}, {"branch": 2, "at": "q = (1/11, 0, 1/7)", "equivalent_wavevectors": 12, "frequency_cm-1": 22, "speed_km_per_s": 2.6, "lifetime_ps": 39, "percent_of_heat": 1.9}, {"branch": 3, "at": "q = (0, 0, 1/7)", "equivalent_wavevectors": 2, "frequency_cm-1": 13, "speed_km_per_s": 2.5, "lifetime_ps": 240, "percent_of_heat": 1.8}, {"branch": 3, "at": "q = (1/11, 0, 2/7)", "equivalent_wavevectors": 12, "frequency_cm-1": 42, "speed_km_per_s": 3.7, "lifetime_ps": 14, "percent_of_heat": 1.1}, {"branch": 1, "at": "q = (1/11, 0, 1/7)", "equivalent_wavevectors": 12, "frequency_cm-1": 17, "speed_km_per_s": 2.0, "lifetime_ps": 34, "percent_of_heat": 1.0}, {"branch": 2, "at": "q = (1/11, 1/11, 1/7)", "equivalent_wavevectors": 12, "frequency_cm-1": 36, "speed_km_per_s": 2.5, "lifetime_ps": 23, "percent_of_heat": 0.9}], "heat_capacity_weighted_anharmonic_linewidth_percent_of_frequency": 1.8, "cubic_forces_at_classical_thermal_displacements_percent_of_harmonic": 15, "four_phonon_percent_of_heat_carrying_phonons_scattering": 12, "tunnelling_percent_of_conductivity": 3}, "ground_state": {"method": "r²SCAN+rVV10", "program": "dft", "energy_above_hull_meV_per_atom": 0, "magnetic_order": "none"}, "notes_on_the_results": {"notes": ["The conductivity would be 15% higher without four-phonon scattering, and 3% lower in the relaxation-time approximation.", "Our own correction for the longest sound waves, which phono3py's mesh samples poorly, gives 6% of the conductivity.", "The grains' walls are taken to scatter every phonon. The conductivity in grains includes 0.16 W/(m K) of tunnelling, which was calculated again with the walls' scattering added to the modes' widths. The values by axis within one grain include tunnelling.", "By the fitted force constants, the lowest optical mode at Γ is 54 cm⁻¹, moving the atoms mostly perpendicular to c, with 78% of its kinetic energy on As and 22% on O; and the lowest mode of the waves that double the cell, at A, is 33 cm⁻¹, moving the atoms mostly perpendicular to c, with 53% of its kinetic energy on As, 31% on I and 16% on O. Under 40 cm⁻¹ the fit can be off by tens of cm⁻¹, and can hide a weak instability. A mode can be low because its atoms are heavy, so these shares needn't show which atom is held most loosely.", "A separate calculation of its harmonic spectrum, by frozen waves, found no imaginary mode at its own wavevectors."]}, "run_times": {"this_property": ["Drawing of randomly displaced supercells: 1 s on 4 vCPUs (AMD EPYC).", "r²SCAN+rVV10 single point, 60 runs: from 4 s (36 atoms, 2×2×2 k-mesh) to 30 s (60 atoms, 6 k-points) on 16 vCPUs, summing to 11 min.", "r²SCAN+rVV10 single point, 6 runs (36 atoms, 6 k-points): 20 to 32 s each on 4 vCPUs (Intel Xeon), summing to 2.8 min.", "r²SCAN DFPT permittivity and Born charges with their ground state (12 atoms, 75 k-points, further k-points of its own for the field's response): 9 s on 16 vCPUs (AMD EPYC).", "phono3py and FourPhonon, phonon Boltzmann transport with three-phonon scattering and randomly sampled four-phonon processes, after a fit of force constants to given forces (12 atoms, 847 three-phonon q-points): 2.3 min on 16 vCPUs (AMD EPYC).", "Together these used 3.7 vCPU-hours."]}}